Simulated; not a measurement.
{"formula": "Li2BaGeTeSe3", "space_group": "Cm", "property": "electric field gradients and quadrupole couplings", "method": {"name": "r²SCAN+rVV10", "program": "dft", "known_error": "In our tests on 74 crystals, 83 quadrupole couplings of various elements lay typically 10% from the measured ones, and within 25% four times in five, though small ones can be far off."}, "notes": ["The gradients are for atoms at rest. Vzz is the tensor's principal value of largest size. A coupling is the size of eQVzz/h, for the isotope's tabulated quadrupole moment Q (Stone, IAEA, INDC(NDS)-0833, 2021). A site's number counts its element's sites in the structure's order.", "Spin–orbit coupling is left out, which can move the gradients at and beside Te. In our tests it moved some heavy elements' by next to nothing, and Bi's in Bi₂Se₃ by over half.", "The remaining notes are on the crystal's structure and ground state.", "The gap in r²SCAN+rVV10 is typically 20 to 30% too narrow, by our tests."], "structure": {"cell": {"a": 8.482, "b": 9.884, "c": 6.609, "beta": 129.01}, "sites": [["Li", "4b", 0, 0.237, 0], ["Ba", "2a", 0.4906, 0, 0.516], ["Ge", "2a", 0.9611, 0, 0.4766], ["Te", "2a", 0.3322, 0, 0.8945], ["Se", "2a", 0.9445, 0, 0.106], ["Se", "4b", 0.3076, 0.3046, 0.4892]], "relaxed_in": "r²SCAN+rVV10", "starting_structure": "a calculated one from the Open Quantum Materials Database"}, "values": {"sites": {"Li": {"Vzz_1e21_V_per_m2": 0.151, "asymmetry": 0.17, "Vzz_axis": "at 74° to its shortest bond (to Se)", "isotope": "7Li", "quadrupole_coupling_size_MHz": 0.146, "highest_NQR_line_MHz": 0.073}, "Ba": {"Vzz_1e21_V_per_m2": -2.28, "asymmetry": 0.47, "isotope": "137Ba", "quadrupole_coupling_size_MHz": 13.0, "highest_NQR_line_MHz": 6.74}, "Ge": {"Vzz_1e21_V_per_m2": -0.69, "asymmetry": 0.29, "isotope": "73Ge", "quadrupole_coupling_size_MHz": 3.29, "highest_NQR_line_MHz": 0.544}, "Te": {"Vzz_1e21_V_per_m2": 51.3, "asymmetry": 0.03}, "Se1": {"Vzz_1e21_V_per_m2": 33.1, "asymmetry": 0.03}, "Se2": {"Vzz_1e21_V_per_m2": 33.1, "asymmetry": 0.07}}}, "ground_state": {"method": "r²SCAN+rVV10", "program": "dft", "energy_above_hull_meV_per_atom": 15, "magnetic_order": "none"}, "run_times": {"this_property": ["r²SCAN+rVV10 single point with electric field gradients (8 atoms, 168 k-points): 36 s on 4 vCPUs (Intel Xeon)."]}}